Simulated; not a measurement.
{"formula": "Y2Ti2O5Se2", "space_group": "I4/mmm", "property": "elastic stiffness", "method": {"name": "r²SCAN, from the stresses under strains of about 1% with the atoms relaxed, at 0 K", "program": "dft", "known_error": "In our tests of r²SCAN on semiconductors and insulators without moments, the bulk modulus was typically 6% from the measured one (167 crystals), and the shear modulus 4%, mostly too high (57)."}, "notes": ["The constants are the independent ones, in Voigt's notation, with x along a and y in the plane of a and b.", "The first three moduli are a polycrystal's, as Hill's means of Reuss's and Voigt's bounds, and they give the sound speeds and the Debye temperature. The hydrostatic bulk modulus is a single crystal's, in the limit of zero pressure. The minimum conductivity is Cahill's estimate of what vibrations alone would carry in the same solid fully disordered, at high temperature, and isn't the crystal's.", "An elastically stable crystal can still have unstable vibrations."], "caution": "Some of these results are doubtful; see the notes after them.", "structure": {"cell": {"a": 3.797, "c": 24.133}, "sites": [["Y", "4e", 0, 0, 0.3439], ["Ti", "4e", 0, 0, 0.0745], ["O", "2a", 0, 0, 0], ["O", "8g", 0, 0.5, 0.0936], ["Se", "4e", 0, 0, 0.201]], "relaxed_in": "r²SCAN", "starting_structure": "a calculated one from the Alexandria database"}, "values": {"bulk_modulus_GPa": 78.4, "shear_modulus_GPa": 53.0, "young_modulus_GPa": 130, "poisson_ratio": 0.22, "elastically_stable": true, "elastic_constants_GPa": {"C11": 238, "C12": 68.4, "C13": 55.9, "C33": 57.5, "C44": 45.9, "C66": 107}, "density_g_per_cm3": 4.88, "hydrostatic_bulk_modulus_GPa": 57.5, "bulk_modulus_bounds_GPa": [57.5, 99.3], "shear_modulus_bounds_GPa": [42.7, 63.4], "universal_anisotropy_index": 3.2, "bulk_over_shear_modulus": 1.48, "young_moduli_along_x_y_z_GPa": [182, 182, 37.1], "linear_compressibilities_along_x_y_z_per_TPa": [0.14, 0.14, 17.1], "longitudinal_sound_speed_km_per_s": 5.53, "transverse_sound_speed_km_per_s": 3.3, "mean_sound_speed_km_per_s": 3.65, "debye_temperature_K": 433, "minimum_lattice_thermal_conductivity_W_per_m_K": 1.1}, "ground_state": {"method": "r²SCAN", "program": "dft", "energy_above_hull_meV_per_atom": 0, "magnetic_order": "none"}, "notes_on_the_results": {"notes": ["The crystal is so anisotropic that its polycrystal's moduli are only a rough guide.", "The remaining notes are on the crystal's structure and ground state.", "At its size, the gap in r²SCAN is typically 20 to 40% too narrow, by our tests, and can be under half the real one."]}, "run_times": {"this_property": ["r²SCAN relaxation in a fixed cell for the elastic constants, 5 runs (11 atoms, 288 k-points): from 11 s (1 step) to 35 s (6 steps) on 16 vCPUs (AMD EPYC), summing to 2.1 min.", "r²SCAN single point for the elastic constants (11 atoms, 288 k-points): 13 s on 4 vCPUs (AMD EPYC).", "Together these used 34 vCPU-minutes."]}}